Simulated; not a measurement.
{"formula": "La4MgTe7", "space_group": "Cm", "property": "relaxed structure and formation energy", "method": {"name": "r²SCAN+rVV10", "program": "dft", "known_error": "On compounds with a large volume per atom in our tests, it missed measured formation enthalpies by 0.06 eV per atom and volumes by 1.7% on average. Its competing phases and elements may have used one too. Put on one zero, their energies agreed within 0.13 meV per atom in nine of ten, but about one magnetic run in fifty ended in another state."}, "notes": ["The values with spin–orbit coupling rest on a further run, with no atom moved. All the others leave it out.", "The hull is built from a list of measured and predicted phases of these elements, in the same method. Most of those were relaxed by a learned potential and then loosely by DFT, which in a few left the potential's cell as it was.", "A label such as La1 counts that element's sites, in the structure's order.", "The formation energy is relative to double hcp La, hcp Mg and trigonal Te.", "Our list of phases has no other structure of this formula, so none was compared.", "Without spin–orbit coupling, a narrow gap in r²SCAN+rVV10 of a compound of Sb, Te, Hg or Tl can be too wide as well as too narrow.", "With spin–orbit coupling a gap in r²SCAN+rVV10 is usually too narrow, so it needn't be nearer the real one than the gap without."], "caution": "Some of these results are doubtful; see the notes after them.", "structure": {"cell": {"a": 14.666, "b": 4.437, "c": 13.21, "beta": 105.39}, "sites": [["La", "2a", 0, 0, 0], ["La", "2a", 0.1027, 0, 0.4503], ["La", "2a", 0.3085, 0, 0.2224], ["La", "2a", 0.6946, 0, 0.8117], ["Mg", "2a", 0.8714, 0, 0.5808], ["Te", "2a", 0.0287, 0, 0.7722], ["Te", "2a", 0.2691, 0, 0.6629], ["Te", "2a", 0.3359, 0, 0.9658], ["Te", "2a", 0.4631, 0, 0.4903], ["Te", "2a", 0.6614, 0, 0.0648], ["Te", "2a", 0.7305, 0, 0.3725], ["Te", "2a", 0.964, 0, 0.2241]], "relaxed_in": "r²SCAN+rVV10", "before_relaxation": {"source": "a calculated one from the Alexandria database", "space_group": "Cm", "cell": {"a": 14.697, "b": 4.457, "c": 13.375, "beta": 105.66}, "sites": [["La", "2a", 0, 0, 0], ["La", "2a", 0.1156, 0, 0.4457], ["La", "2a", 0.3083, 0, 0.2099], ["La", "2a", 0.6937, 0, 0.7998], ["Mg", "2a", 0.8834, 0, 0.5818], ["Te", "2a", 0.0323, 0, 0.7773], ["Te", "2a", 0.2768, 0, 0.6595], ["Te", "2a", 0.3356, 0, 0.959], ["Te", "2a", 0.4933, 0, 0.5143], ["Te", "2a", 0.6629, 0, 0.0595], ["Te", "2a", 0.7466, 0, 0.3704], ["Te", "2a", 0.9664, 0, 0.2238]]}}, "values": {"formation_energy_eV_per_atom": -1.679, "energy_above_hull_meV_per_atom": 63, "cohesive_energy_eV_per_atom": 4.7, "band_gap_eV": 0.65, "gap_is_direct": false, "least_direct_gap_eV": 1.01, "density_g_per_cm3": 5.9, "volume_Å3_per_atom": 34.53, "magnetic_order": "none", "formation_energy_with_spin_orbit_eV_per_atom": -1.673, "band_gap_with_spin_orbit_eV": 0.5, "least_direct_gap_with_spin_orbit_eV": 0.93, "dimensions_of_bonding": 3, "is_polar": true, "nearest_neighbours_Å": {"Mg–Te": 2.94, "La–Te": 3.14}, "neighbours": {"La1 and La2": "6 Te at 3.14 to 3.24 Å [LaTe₆ octahedron, angles 80 to 103°]", "La3": "8 Te at 3.18 to 3.66 Å", "La4": "7 Te at 3.23 to 3.50 Å", "Mg": "6 Te at 2.94 to 3.03 Å [MgTe₆ octahedron, angles 85 to 95°]", "Te1": "1 Mg at 2.94 Å and 3 La (1 at 3.15 and 2 at 3.23 Å)", "Te2": "2 Mg at 3.03 Å and 3 La (1 at 3.19 and 2 at 3.34 Å)", "Te3 and Te5": "5 La at 3.19 to 3.52 Å", "Te4": "2 Mg at 3.00 Å and 3 La (2 at 3.16 and 1 at 3.66 Å)", "Te6": "1 Mg at 2.97 Å and 4 La (2 at 3.24 and 2 at 3.37 Å)", "Te7": "4 La (2 at 3.14 and 2 at 3.18 Å)"}, "lowest_mixture_of_other_formulas": [{"formula": "La2Te3", "space_group": "Pnma", "share_of_atoms": 0.833, "formation_energy_eV_per_atom": -1.885, "structure_is_by_analogy": true}, {"formula": "MgTe", "space_group": "P6_3mc", "share_of_atoms": 0.167, "formation_energy_eV_per_atom": -1.029, "structure_is_from": "the Materials Project"}], "energy_above_that_mixture_meV_per_atom": 63}, "notes_on_the_results": {"notes": ["DFT reaches this structure both by itself and after a learned potential has taken the relaxation's first steps. No distortion of lower symmetry was looked for, except any that an order of spins or orbitals brings, so the crystal may be unstable against one.", "With a gap as narrow as this crystal's, r²SCAN+rVV10 can put the wrong valley lowest, as it does in Ge.", "The crystal's relaxation moved far from the starting structure.", "Through its 6 to 8 Te, each La shares faces with 0 to 2 La, edges with 5 to 8 La and 0 to 3 Mg, and corners with 4 to 5 La and 0 to 4 Mg. Through its 6 Te, Mg shares edges with 6 La and 2 Mg, and corners with 7 La.", "No moments survive from a start with parallel spins.", "The band gap is indirect, from Γ to the zone-boundary point k = (1, 0, 0). The least direct gap lies at a point near k = (0.71, 0, −0.12). Here k is in the reciprocal axes of the conventional cell."]}, "run_times": {"relaxation_and_ground_state": ["The learned potential PET-MAD, first guess at the structure, which DFT may not use (12 atoms): 13 s on 4 vCPUs (Intel Xeon).", "r²SCAN+rVV10 single point, 3 runs (12 atoms): from 24 s (36 k-points) to 46 s (25 k-points, spin-polarised) on 4 vCPUs (AMD EPYC), summing to 1.8 min.", "r²SCAN+rVV10 single point, 3 runs (12 atoms): from 16 s (120 k-points) to 33 s (192 k-points) on 16 vCPUs (AMD EPYC), summing to 75 s.", "r²SCAN+rVV10 relaxation, 2 runs (12 atoms): 18 s (25 k-points, 7 steps) and 38 s (60 k-points, 10 steps) on 16 vCPUs (AMD EPYC).", "r²SCAN+rVV10 single point with band energies, 2 runs (12 atoms, 80 k-points): 17 s (bands at 22 k-points) and 35 s (bands at 105 k-points) on 16 vCPUs (AMD EPYC).", "r²SCAN+rVV10+SOC single point with band energies, 2 runs (12 atoms, 36 k-points): 43 s (bands at 12 k-points) and 45 s (with a search for the band edges over many further k-points) on 16 vCPUs (AMD EPYC).", "Together these used 80 vCPU-minutes."]}}